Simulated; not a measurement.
{"formula": "BaIn2Te4", "space_group": "P4/nbm", "property": "refractive index and optical absorption", "method": {"name": "r²SCAN+rVV10 by independent particles, moved to HSE06's gap, without excitons, local fields, phonons or spin–orbit coupling", "program": "dft", "known_error": "In our tests on 54 crystals with direct gaps over 1.2 eV, it missed the refractive index measured below the gap by 3% on average, while Abbe numbers were about a quarter too high, and absorption near the edge was often only half the measured."}, "notes": ["If p, d or f levels of Te form a band edge, spin–orbit coupling mixes them, which can brighten a weak or forbidden transition, though not one that parity forbids.", "The onsets share the error of HSE06's gap. In our tests on 150 semiconductors to which it gave 1 to 4 eV, HSE06 missed the measured gap by 0.3 eV on average, and was up to about 1 eV too narrow in ionic ones.", "The remaining notes are on the crystal's structure and ground state.", "The gap in r²SCAN+rVV10 is typically 20 to 30% too narrow, by our tests.", "With spin–orbit coupling a gap in r²SCAN+rVV10 is usually too narrow, so it needn't be nearer the real one than the gap without."], "caution": "Some of these results are doubtful; see the notes after them.", "structure": {"origin_choice": 2, "cell": {"a": 8.568, "c": 7.141}, "sites": [["Ba", "2a", 0.25, 0.25, 0], ["In", "2c", 0.75, 0.25, 0], ["In", "2d", 0.75, 0.25, 0.5], ["Te", "8m", 0.0703, 0.9297, 0.25]], "relaxed_in": "r²SCAN+rVV10", "starting_structure": "a guess, made by putting other elements into another crystal's structure, and relaxing or resizing it with learned potentials"}, "values": {"refractive_index_at_long_wavelengths": 2.77, "electronic_permittivity": 7.69, "refractive_index_at_589_nm": 3.21, "refractive_index_at_589_nm_by_polarisation": {"across c": 3.08, "along c": 3.47}, "birefringence_at_long_wavelengths": 0.276, "birefringence_at_589_nm": 0.389, "abbe_number": null, "onset_of_direct_absorption_at_1_per_μm_eV": 2.4, "onset_above_band_gap_eV": 0.91, "onset_of_direct_absorption_at_10_per_μm_eV": 2.62, "direct_absorption_at_589_nm_per_μm": 0.13, "efficiency_of_an_ideal_solar_cell_0.5_μm_thick_by_direct_absorption_percent": 10.1}, "ground_state": {"method": "r²SCAN+rVV10", "program": "dft", "energy_above_hull_meV_per_atom": 0, "magnetic_order": "none"}, "notes_on_the_results": {"notes": ["Every transition is moved up by 0.35 eV, which makes the least direct gap 1.55 eV, as in HSE06. The band gap in HSE06 is 1.49 eV, and without phonons nothing is absorbed between the two.", "The transition across r²SCAN+rVV10's least direct gap, at Γ, is weak: its Kane energy 2|p|²/m is 0.11 eV, as a mean over polarisations (0.00 across c and 0.33 along c). The first transition at that point whose mean Kane energy is 1 eV or more lies 1.15 eV higher.", "Direct absorption that is under 1 per μm, but can still matter in a thick piece, begins at the least direct gap of 1.55 eV.", "The polarisations' onsets lie close together: their spread, from where one reaches 1 per μm to where all do, is 0.03 eV.", "Up to 9 eV, the mean ε₂, smoothed by 0.1 eV, has peaks of 11 at 3.6 eV and 12 at 5.1 eV.", "Light of 589 nm lies above the direct gap, so the index there is the real part of a complex one, which we haven't tested and which can change fast with the wavelength. The mean index rises by 0.7506 from 656 to 486 nm, for an Abbe number of 3.0, which doesn't count, since the crystal absorbs at or near those wavelengths.", "Sunlight (AM1.5G) offers 29.3 mA/cm² above the band gap of 1.49 eV, of which a film 500 nm thick on a mirror, with no reflection at its front, absorbs 9.4 by direct transitions. With only the radiative loss of a perfect absorber with that gap, a film's efficiency would be 10.1%.", "Spin–orbit coupling, which is left out, narrows the least direct gap by 0.25 eV, and may move the onsets by as much. The absorption at 589 nm could then be much stronger."]}, "run_times": {"this_property": ["HSE06 single point with band energies (14 atoms, 36 k-points, bands at 3 k-points): 42 s on 16 vCPUs (AMD EPYC).", "r²SCAN+rVV10 single point with independent-particle optics (14 atoms, 36 k-points, 199 bands, k·p interpolation between the k-points): 2.0 min on 4 vCPUs (AMD EPYC).", "r²SCAN+rVV10 single point with independent-particle optics (14 atoms, 36 k-points, 1 k-point for the optics, 35 empty bands): 36 s on 4 vCPUs (AMD EPYC).", "Together these used 22 vCPU-minutes."]}}